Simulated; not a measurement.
{"formula": "C4H7ClN2Na2O4S", "space_group": "Imma", "property": "point defect", "of": {"defect": "N vacancy"}, "method": {"name": "DD-RSH-CAM supercell at one k-point, with the atoms held where r²SCAN+rVV10 left them after a search in PBEsol, and corrected for its size", "program": "VASP 6.6.1, with our DFT code for the band gap and the permittivities, and pydefect 0.10.1 for the correction", "known_error": "Seven anion vacancies' levels were 0.2 eV from measured ones on average."}, "notes": ["Charges from +3 to −1 were calculated, in a supercell of 84 atoms whose images lie 10.0 Å apart. There, at one mean-value k-point, away from Γ, VASP relaxed eight defect structures with PBEsol, and then, with r²SCAN+rVV10, the best at each charge that the defect held. A relaxation stops, often at its first step in the second functional, once it is predicted to gain under 4 meV more in the first or 8 meV in the second, and that gain is counted. One that runs out of steps may have up to 50 meV left. The size correction (after Kumagai and Oba) uses a static permittivity of 3.9 to 5.4 by axis.", "Only the nearest neighbours are listed, so longer bonds may be left out.", "In our tests on nine oxides of Zn, Cd or main-group metals, DD-RSH-CAM's gap was always wider than the measured one, by 0.7 eV on average. So this gap may be too wide, and levels may lie nearer one edge or both than is given.", "The remaining notes are on the crystal's structure and ground state.", "The gap in r²SCAN+rVV10 is typically 20 to 30% too narrow, by our tests."], "caution": "Some of these results are doubtful; see the notes after them.", "structure": {"cell": {"a": 6.419, "b": 16.696, "c": 8.745}, "sites": [["Na", "8g", 0.25, 0.0061, 0.25], ["C", "4e", 0, 0.25, 0.0371], ["C", "4e", 0, 0.25, 0.3585], ["C", "8h", 0, 0.1773, 0.279], ["O", "8h", 0, 0.0812, 0.6475], ["O", "8h", 0, 0.1078, 0.3363], ["N", "8h", 0, 0.1816, 0.1198], ["H", "4e", 0, 0.25, 0.4821], ["H", "8h", 0, 0.0964, 0.539], ["H", "8h", 0, 0.1307, 0.7064], ["H", "8h", 0, 0.1284, 0.0616], ["S", "4e", 0, 0.25, 0.8459], ["Cl", "4a", 0, 0, 0]], "relaxed_in": "r²SCAN+rVV10", "starting_structure": "a measured one from the Crystallography Open Database"}, "values": {"host_band_gap_eV": 5.7, "stable_charges": [1, 0, -1], "transition_levels": [{"charges": "+1/0", "above_valence_band_eV": 2.22, "below_conduction_band_eV": 3.48}, {"charges": "0/-1", "above_valence_band_eV": 3.91, "below_conduction_band_eV": 1.79}]}, "ground_state": {"method": "r²SCAN+rVV10", "program": "our DFT code", "energy_above_hull_meV_per_atom": 73, "magnetic_order": "none"}, "notes_on_the_results": {"notes": ["VASP then ran DD-RSH-CAM on three of the defect's structures and on the perfect cell, with the atoms held. Those are the states that were stable in r²SCAN or might become so, and the hybrid hasn't tested any other charge. The valence-band top is the perfect cell's highest level, moved by r²SCAN's step from its k-point to the true top, and the gap of 5.7 eV is DD-RSH-CAM's by our DFT code. DD-RSH-CAM's share of exact exchange falls from 100% at short range to 36% at long range, which is the inverse of the crystal's electronic permittivity, and is half way between at 0.4 Å.", "As the Fermi level rises through the gap, the defect's charge goes from +1 to 0, then −1. (+1/0) lies 2.22 eV above the valence-band top and 3.48 eV below the conduction-band bottom. (0/−1) lies 3.91 eV above the valence-band top and 1.79 eV below the conduction-band bottom.", "Counting from the valence-band top, the study from r²SCAN+rVV10's energies, in HSE06's gap of 3.8 eV, has (+1/0) at 1.21 eV; (0/−1) at 2.77 eV. That puts (+1/0) 2.64 eV and (0/−1) 1.08 eV below HSE06's conduction-band bottom.", "At a charge of +1, one H atom nearby moves 1.2 Å, into the empty site, and then has 1 C at 1.09 Å. At a charge of 0, with one unpaired electron and 83% of the atoms' spin on one C and one O, one H atom nearby moves 1.2 Å, into the empty site, and then has 1 C at 1.10 Å. At a charge of −1, one H atom nearby moves 1.3 Å, into the empty site, and then has 1 C at 1.10 Å.", "At a charge of +1, DD-RSH-CAM leaves a force of 1.3 eV/Å, net of any in the perfect cell, on an atom, so that state might gain up to some tenths of an eV by relaxing."]}, "run_times": {"this_property": ["Our DFT code, r²SCAN DFPT permittivity and Born charges with their ground state (42 atoms, 24 k-points, further k-points of its own for the field's response): 20 s on 16 vCPUs (AMD EPYC).", "Our DFT code, RPA@r²SCAN dielectric matrix at one q-point with its ground state (42 atoms, 3 k-points, 1,955 empty bands, 150 eV screening cutoff): 93 s on 16 vCPUs (Intel Xeon).", "Our DFT code, DD-RSH-CAM single point (42 atoms, 16 k-points): 2.1 min on 16 vCPUs (Intel Xeon).", "Our DFT code, r²SCAN single point (42 atoms, 24 k-points): 13 s on 4 vCPUs (AMD EPYC).", "Our DFT code, r²SCAN single point (42 atoms, 96 k-points): 10 s on 16 vCPUs (AMD EPYC).", "Our DFT code, r²SCAN single point with band energies (42 atoms, 24 k-points, bands at 46 k-points): 16 s on 16 vCPUs (AMD EPYC).", "Our DFT code, r²SCAN single point with band energies (42 atoms, 24 k-points, bands at 4 k-points): 13 s on 4 vCPUs (AMD EPYC).", "Our DFT code, HSE06 single point (42 atoms, 16 k-points): 80 s on 16 vCPUs (AMD EPYC).", "Our DFT code, r²SCAN single point with band energies (42 atoms, 48 k-points, bands at 4 k-points): 7 s on 16 vCPUs (AMD EPYC).", "Our DFT code, r²SCAN DFPT Γ-point phonons, permittivity and Born charges with their ground state (42 atoms, 24 k-points, further k-points of its own for the field's response): 86 s on 16 vCPUs (AMD EPYC).", "pydefect, finite-size charge corrections, 11 runs: 2 to 3 s each on 4 vCPUs, summing to 27 s.", "Its runs, timed or not, include those on the perfect crystal, and the semilocal search for the defect's structures."]}}